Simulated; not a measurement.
{"material": "amorphous SiO₂/largely crystalline HfO₂ with an oxide layer of 75% Be and 25% Ge", "family": "dipole layers between amorphous silica and largely crystalline hafnia", "design": {"dopant": "Be", "codopant": "Ge", "share": 25}, "added_cations_1e14_per_cm2": {"Be": 5.44, "Ge": 1.81}, "method": "Learned potentials made this structure. NEP89 quenched the two films, and PET-MAD relaxed them, and then, with every mass set to 25 u, melted the middle of the stack at 5000 K, held it at 3200 K for 4.5 ps, cooled it to 1400 K in 9 ps and then to 100 K, and relaxed it. r²SCAN at 500 eV (PAW, Γ point, dipole correction) then relaxed it for up to 12 steps, towards 0.12 eV/Å. Atoms tagged 0 stayed where the potentials put them, and those tagged 2 moved as one body. The undoped stacks' and crystalline oxides' values were calculated beforehand in the DFT code, with the same PAW files. A threshold shift is the vacuum step of a blank, which is the same stack with a layer of HfO₂, less this stack's.", "check_against_measurements": "This method missed its check: for six elements, differences between mean shifts were 0.32 V off, where 0.25 was allowed and predicting no change gives 0.44. That supports a large change's direction, and not its size. The other quantities are unchecked. No measured shift was compared for Be. No measured shift was compared for Ge.", "limits": "There is no silicon channel, gate metal or fixed charge, and the layer was put at the interface by hand. The potentials have no explicit long-range electrostatics. PET-MAD's energies favour large dipoles more than r²SCAN's do, so it probably exaggerates differences between layers. The slab's free faces can set its gap. The melt's height is fixed by an assumed volume for each oxide, which the added thickness mostly repeats.", "note": "This is one small glass. Its step scatters from glass to glass by 0.6 to 1.2 V, depending on the layer, so only the mean of many is a prediction. A state's shares are as the DFT code divides it among the atoms, and another division would give other shares.", "zero_of_the_shifts": "The blank only adds HfO₂ to HfO₂, which should shift nothing, yet its vacuum step lies 0.26 ± 0.05 V from that of the stack with no layer, for an unknown cause. So the zero of these shifts is unsure by about that much, and those from the blank were mostly more negative than the measured ones.", "threshold_shift_of_all_cells_V": {"mean": 0.095, "standard_error": 0.079, "cells": 124, "mean_from_the_stack_with_no_layer": 0.355}, "r2SCAN": {"vacuum_step_hafnia_less_silica_eV": -1.323, "slab_gap_eV": 3.994, "highest_filled_state_shares": {"O": 0.94, "Si": 0.0, "Hf": 0.06, "Be": 0.01, "Ge": 0.0}, "lowest_empty_state_shares": {"O": 0.42, "Si": 0.01, "Hf": 0.36, "Be": 0.03, "Ge": 0.18}, "threshold_shift_V": -0.139, "largest_force_left_eV_per_angstrom": 0.092, "dopants": {"Be": {"effective_coordination_number": 3.08, "oxygen_bond_angstrom": 1.564, "share_of_its_oxygens_on_Si": 0.18, "share_of_its_oxygens_on_Hf": 0.88}, "Ge": {"effective_coordination_number": 4.4, "oxygen_bond_angstrom": 1.796, "share_of_its_oxygens_on_Si": 0.33, "share_of_its_oxygens_on_Hf": 0.56}}, "Si_O_Si_bridges": 44, "oxygens_on_one_Si": 8, "O_O_bonds": 0}, "structure_from_the_learned_potentials": {"cell_angstrom": [10.5, 10.5, 28.0], "elements": "O Si O O O O O O O O O O O Si Si Si O O Si Si O O O O Si Si O Si Si O Si O Si O O O O Si O Si Si O O O Si O O O O O Si O O O O O O O Si O Si O Si O O Si Si Si Si O O O Hf O O Hf Hf O O O O O O O O O O O O Hf O O O Hf O Hf O O O O O O Hf O Hf O O Hf Hf Hf O O Hf O O O Hf Hf O O O O Hf O Hf Hf O Hf O Hf O Hf O O Hf Hf O O O Hf O O O Hf O O O Be Be Ge Be O O Be O O O Be O O Ge Be", "tags": "011001110001000011001101111100011001001110000010100101100001111000110011111211222221112122211112112122211122112122221122112121221122211222111212111111111111111111", "positions_angstrom": [[9.02, 7.674, 6.1], [6.41, 8.716, 13.471], [1.658, 9.448, 9.674], [6.569, 7.898, 8.709], [5.704, 0.952, 7.751], [0.158, 3.781, 15.529], [5.932, 5.44, 13.268], [2.296, 1.434, 10.192], [7.184, 9.766, 6.162], [5.627, 4.313, 5.534], [6.888, 3.154, 7.418], [10.426, 1.964, 11.383], [9.786, 10.264, 6.059], [10.114, 6.482, 6.438], [3.222, 9.884, 6.38], [6.782, 3.162, 5.79], [5.928, 7.734, 14.687], [9.149, 4.713, 17.496], [4.653, 4.762, 6.799], [9.652, 3.538, 6.074], [5.75, 5.751, 10.477], [9.534, 6.562, 11.911], [3.261, 10.345, 7.932], [5.82, 2.506, 9.774], [5.307, 4.895, 11.856], [2.333, 7.985, 9.754], [9.553, 0.579, 13.609], [9.043, 8.081, 12.008], [9.175, 4.836, 8.696], [6.327, 1.685, 5.299], [5.993, 0.391, 6.227], [6.392, 9.946, 9.859], [0.332, 10.082, 13.312], [0.166, 2.249, 5.933], [3.303, 5.57, 6.375], [7.725, 4.096, 15.511], [5.41, 5.811, 7.765], [2.508, 6.942, 6.792], [3.898, 8.549, 10.242], [5.973, 1.869, 11.253], [7.586, 8.98, 9.332], [2.224, 7.022, 8.384], [3.272, 8.268, 6.299], [9.987, 6.098, 8.03], [8.67, 9.215, 6.59], [1.891, 0.118, 5.758], [8.365, 8.479, 10.629], [4.352, 3.371, 7.636], [4.915, 0.58, 11.407], [10.084, 5.055, 5.627], [0.534, 0.724, 6.462], [10.054, 4.788, 10.087], [1.067, 7.062, 6.08], [1.575, 0.367, 12.647], [7.521, 1.359, 11.521], [8.748, 9.251, 8.212], [8.274, 3.358, 5.218], [9.363, 3.619, 7.657], [5.638, 2.512, 8.224], [5.641, 3.26, 12.042], [5.135, 9.512, 10.848], [1.38, 7.008, 10.679], [0.286, 5.85, 11.123], [4.597, 10.316, 5.659], [0.81, 0.624, 8.091], [6.348, 6.304, 8.965], [1.531, 1.667, 11.645], [2.442, 4.394, 12.782], [2.168, 0.381, 8.981], [7.698, 5.417, 8.96], [6.082, 10.198, 13.936], [1.042, 4.975, 12.218], [8.981, 10.026, 18.483], [9.386, 7.83, 17.63], [5.606, 6.632, 16.819], [2.051, 0.946, 22.349], [1.899, 10.323, 18.585], [0.664, 6.512, 18.721], [3.8, 7.345, 22.781], [3.8, 10.152, 22.722], [7.299, 10.154, 22.729], [7.302, 2.095, 22.78], [3.801, 4.902, 22.727], [5.534, 4.136, 16.831], [7.208, 6.395, 19.004], [3.8, 6.384, 18.825], [9.041, 4.949, 20.773], [8.843, 9.932, 16.342], [9.05, 7.67, 20.966], [9.05, 0.948, 22.352], [5.549, 10.197, 20.768], [0.177, 6.344, 15.591], [7.126, 1.586, 15.414], [5.72, 10.258, 18.635], [0.305, 9.045, 19.223], [2.051, 6.197, 22.354], [8.218, 6.477, 15.347], [1.456, 8.899, 17.122], [9.04, 10.198, 20.767], [4.098, 2.17, 15.234], [7.299, 4.905, 22.735], [5.55, 4.949, 20.772], [5.552, 0.947, 22.353], [3.322, 9.87, 15.397], [5.536, 5.39, 18.617], [3.779, 9.646, 19.001], [3.8, 2.093, 22.779], [0.302, 3.533, 21.254], [0.39, 2.674, 17.486], [2.23, 5.25, 18.762], [2.048, 4.944, 20.771], [8.053, 8.369, 13.305], [3.803, 8.783, 21.25], [2.052, 2.418, 20.962], [5.551, 7.67, 20.968], [2.048, 10.193, 20.766], [9.535, 8.062, 15.655], [9.08, 6.025, 18.939], [0.298, 10.152, 22.719], [0.302, 7.345, 22.779], [2.229, 1.581, 17.506], [9.084, 2.057, 16.762], [0.301, 8.782, 21.249], [2.35, 2.808, 12.399], [7.301, 3.538, 21.256], [7.172, 2.674, 17.403], [7.302, 7.346, 22.782], [3.802, 3.534, 21.253], [0.523, 3.731, 19.13], [4.974, 0.405, 15.42], [0.302, 2.094, 22.778], [9.049, 6.199, 22.357], [5.553, 2.42, 20.967], [2.152, 4.257, 16.936], [6.319, 5.643, 15.2], [5.552, 6.198, 22.357], [9.051, 2.422, 20.965], [0.3, 4.903, 22.724], [5.716, 8.528, 12.02], [3.794, 2.904, 16.998], [3.828, 3.757, 19.03], [2.051, 7.667, 20.964], [0.056, 0.908, 18.526], [7.3, 8.787, 21.253], [5.24, 1.473, 17.505], [8.509, 3.108, 13.377], [7.489, 0.953, 18.486], [1.967, 9.316, 15.687], [7.7, 2.818, 14.603], [9.388, 5.028, 15.756], [5.63, 8.037, 16.232], [5.717, 9.446, 16.792], [10.342, 8.987, 12.246], [8.489, 0.878, 15.866], [7.031, 3.703, 19.077], [2.534, 4.692, 14.347], [0.645, 9.253, 14.702], [1.516, 4.642, 15.46], [3.688, 5.029, 11.943], [7.294, 9.052, 19.159], [8.991, 1.809, 12.399], [0.528, 7.941, 18.099]]}, "structure_after_r2SCAN": {"cell_angstrom": [10.5, 10.5, 28.0], "elements": "O Si O O O O O O O O O O O Si Si Si O O Si Si O O O O Si Si O Si Si O Si O Si O O O O Si O Si Si O O O Si O O O O O Si O O O O O O O Si O Si O Si O O Si Si Si Si O O O Hf O O Hf Hf O O O O O O O O O O O O Hf O O O Hf O Hf O O O O O O Hf O Hf O O Hf Hf Hf O O Hf O O O Hf Hf O O O O Hf O Hf Hf O Hf O Hf O Hf O O Hf Hf O O O Hf O O O Hf O O O Be Be Ge Be O O Be O O O Be O O Ge Be", "tags": "011001110001000011001101111100011001001110000010100101100001111000110011111211222221112122211112112122211122112122221122112121221122211222111212111111111111111111", "positions_angstrom": [[9.02, 7.674, 6.1], [6.518, 8.983, 13.362], [1.667, 9.47, 9.697], [6.569, 7.898, 8.709], [5.704, 0.952, 7.751], [0.321, 4.15, 15.363], [5.979, 5.598, 13.194], [2.39, 1.511, 10.095], [7.184, 9.766, 6.162], [5.627, 4.313, 5.534], [6.888, 3.154, 7.418], [10.534, 2.059, 11.224], [9.786, 10.264, 6.059], [10.114, 6.482, 6.438], [3.222, 9.884, 6.38], [6.782, 3.162, 5.79], [5.994, 8.027, 14.564], [9.315, 5.097, 17.312], [4.653, 4.762, 6.799], [9.652, 3.538, 6.074], [5.784, 5.806, 10.459], [9.59, 6.64, 11.941], [3.261, 10.345, 7.932], [5.842, 2.586, 9.765], [5.364, 4.957, 11.827], [2.354, 8.007, 9.747], [9.678, 0.731, 13.446], [9.13, 8.176, 11.96], [9.175, 4.836, 8.696], [6.327, 1.685, 5.299], [5.993, 0.391, 6.227], [6.42, 9.99, 9.804], [0.445, 10.224, 13.155], [0.166, 2.249, 5.933], [3.303, 5.57, 6.375], [7.928, 4.459, 15.255], [5.41, 5.811, 7.765], [2.508, 6.942, 6.792], [3.92, 8.601, 10.216], [6.036, 1.944, 11.232], [7.587, 8.983, 9.315], [2.224, 7.022, 8.384], [3.272, 8.268, 6.299], [9.987, 6.098, 8.03], [8.67, 9.215, 6.59], [1.891, 0.118, 5.758], [8.392, 8.489, 10.597], [4.352, 3.371, 7.636], [4.957, 0.666, 11.348], [10.084, 5.055, 5.627], [0.534, 0.724, 6.462], [10.04, 4.829, 10.097], [1.067, 7.062, 6.08], [1.7, 0.453, 12.48], [7.598, 1.44, 11.427], [8.748, 9.251, 8.212], [8.274, 3.358, 5.218], [9.363, 3.619, 7.657], [5.638, 2.512, 8.224], [5.736, 3.331, 12.049], [5.153, 9.596, 10.789], [1.398, 7.044, 10.672], [0.3, 5.888, 11.116], [4.597, 10.316, 5.659], [0.81, 0.624, 8.091], [6.348, 6.304, 8.965], [1.629, 1.782, 11.534], [2.522, 4.483, 12.694], [2.168, 0.381, 8.981], [7.698, 5.417, 8.96], [6.249, 10.491, 13.772], [1.084, 4.998, 12.169], [9.185, 10.471, 18.307], [9.601, 8.245, 17.471], [5.735, 7.005, 16.697], [2.263, 1.438, 22.164], [2.107, 10.758, 18.398], [0.879, 6.965, 18.541], [4.012, 7.837, 22.596], [4.012, 10.644, 22.537], [7.51, 10.646, 22.544], [7.514, 2.588, 22.595], [4.012, 5.395, 22.542], [5.748, 4.525, 16.634], [7.421, 6.825, 18.817], [3.999, 6.827, 18.683], [9.252, 5.441, 20.588], [9.005, 10.321, 16.172], [9.261, 8.163, 20.781], [9.261, 1.441, 22.167], [5.761, 10.689, 20.583], [0.302, 6.712, 15.366], [7.289, 1.945, 15.241], [5.916, 10.677, 18.448], [0.508, 9.502, 19.039], [2.262, 6.689, 22.169], [8.312, 6.853, 15.292], [1.687, 9.306, 16.97], [9.251, 10.69, 20.583], [4.313, 2.563, 15.046], [7.51, 5.397, 22.55], [5.761, 5.441, 20.588], [5.763, 1.44, 22.168], [3.482, 10.272, 15.216], [5.733, 5.817, 18.455], [3.98, 10.084, 18.839], [4.012, 2.585, 22.594], [0.513, 4.026, 21.069], [0.568, 3.105, 17.321], [2.434, 5.701, 18.578], [2.26, 5.437, 20.586], [8.152, 8.59, 13.231], [4.014, 9.275, 21.066], [2.263, 2.91, 20.777], [5.762, 8.162, 20.783], [2.26, 10.686, 20.581], [9.632, 8.419, 15.5], [9.286, 6.45, 18.728], [0.51, 10.645, 22.534], [0.513, 7.837, 22.594], [2.423, 2.018, 17.331], [9.261, 2.444, 16.579], [0.513, 9.274, 21.065], [2.434, 2.889, 12.351], [7.512, 4.031, 21.072], [7.361, 3.082, 17.229], [7.514, 7.839, 22.597], [4.013, 4.026, 21.068], [0.717, 4.19, 18.949], [5.152, 0.78, 15.247], [0.514, 2.586, 22.594], [9.261, 6.691, 22.172], [5.764, 2.913, 20.783], [2.326, 4.687, 16.764], [6.44, 5.97, 15.083], [5.763, 6.69, 22.172], [9.262, 2.914, 20.78], [0.511, 5.395, 22.54], [5.767, 8.659, 11.973], [3.971, 3.318, 16.791], [4.046, 4.211, 18.831], [2.262, 8.16, 20.779], [0.261, 1.355, 18.351], [7.512, 9.28, 21.069], [5.399, 1.876, 17.329], [8.68, 3.303, 13.154], [7.669, 1.38, 18.298], [2.146, 9.667, 15.521], [7.864, 3.149, 14.396], [9.538, 5.392, 15.563], [5.754, 8.392, 16.094], [5.878, 9.812, 16.622], [10.437, 9.08, 12.15], [8.648, 1.26, 15.714], [7.227, 4.132, 18.89], [2.69, 4.915, 14.214], [0.808, 9.493, 14.572], [1.659, 5.004, 15.304], [3.749, 5.065, 11.809], [7.507, 9.499, 18.977], [9.092, 1.939, 12.241], [0.728, 8.391, 17.928]]}, "run_times": ["melt and quench of 2 cells with the learned potential PET-MAD, 64 runs (162 atoms): 2,275 to 5,627 s each on 4 vCPUs (AMD EPYC, Intel Xeon).", "r²SCAN relaxation, 128 runs (162 atoms): 109 to 960 s each on 16 vCPUs (AMD EPYC, Intel Xeon).", "HSE06 single point, 4 runs (162 atoms): 334 to 816 s each on 16 vCPUs (AMD EPYC, Intel Xeon)."]}